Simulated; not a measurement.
{"formula": "MgInAlF6", "space_group": "P312", "property": "dielectric response", "method": {"name": "r²SCAN perturbation theory, at 0 K", "program": "dft", "known_error": "In our tests against measurements, in r²SCAN, electronic permittivities of main-group and closed-shell compounds were typically 4% too high (65 crystals), and static ones under 20 were 4% off (85, mostly measured at room temperature)."}, "notes": ["The indices and the reflectance, at normal incidence, hold well below the gap and above the vibrations, and the polarisability is by Clausius and Mossotti's relation. A single permittivity is a mean over directions, and the single index and the reflectance follow from the mean electronic permittivity. The principal indices are listed lowest first, and the birefringence is their spread.", "Tensors have x along a and y in the plane of a and b, and a Born tensor is that of the atom at its site's listed position, with a row for each direction of the field.", "The listed frequencies are harmonic, at Γ and transverse, with each degenerate set given once. Stability away from Γ wasn't calculated.", "The static permittivity is for a cell that keeps its shape, so it leaves out any part from a piezoelectric strain.", "The remaining notes are on the crystal's structure and ground state.", "The gap of a halide in r²SCAN is typically 25 to 35% too narrow, by our tests."], "structure": {"cell": {"a": 5.108, "c": 6.015}, "sites": [["Mg", "1a", 0, 0, 0], ["In", "1d", "1/3", "2/3", 0.5], ["Al", "1e", "2/3", "1/3", 0], ["F", "6l", 0.3584, 0.0568, 0.8297]], "relaxed_in": "r²SCAN", "starting_structure": "a calculated one from the Alexandria database"}, "values": {"static_permittivity": 12.3, "electronic_permittivity": 2.33, "ionic_permittivity": 10.0, "refractive_index": 1.53, "principal_refractive_indices": [1.526, 1.526, 1.527], "birefringence": 0.001, "reflectance_below_the_gap": 0.043, "electronic_polarisability_Å3_per_formula_unit": 9.96, "static_permittivity_tensor": [[8.24, 0, 0], [0, 8.24, 0], [0, 0, 20.5]], "electronic_permittivity_tensor": [[2.33, 0, 0], [0, 2.33, 0], [0, 0, 2.33]], "born_charges_e": [{"site": "Mg", "mean": 2.06, "tensor": [[2.11, 0, 0], [0, 2.11, 0], [0, 0, 1.96]]}, {"site": "In", "mean": 1.71, "tensor": [[1.4, 0, 0], [0, 1.4, 0], [0, 0, 2.33]]}, {"site": "Al", "mean": 2.96, "tensor": [[2.94, 0, 0], [0, 2.94, 0], [0, 0, 2.99]]}, {"site": "F", "mean": -1.12, "tensor": [[-0.99, 0, 0.14], [-0.03, -1.16, -0.44], [0.09, -0.39, -1.21]]}], "infrared_active_frequencies_cm-1": [55, 56, 148, 159, 250, 251, 326, 366, 407, 449, 457, 575, 576], "permittivity_that_each_adds": [5.65, 2.87, 0.0, 0.04, 0.04, 0.01, 0.29, 0.06, 0.04, 0.07, 0.45, 0.23, 0.28], "other_optical_frequencies_cm-1": [219, 445, 534], "highest_polar_longitudinal_frequency_cm-1": 683}, "ground_state": {"method": "r²SCAN", "program": "dft", "energy_above_hull_meV_per_atom": 49, "magnetic_order": "none"}, "notes_on_the_results": {"notes": ["Of the 10.0 that the ions add to the mean permittivity, 5.65 comes from the vibration at 55 cm⁻¹ (kinetic energy 58% In and 36% F) and 2.87 from that at 56 cm⁻¹ (59% In and 30% F). The polar vibrations' mean frequency, weighted by what each adds and taken over inverse squares, is 60 cm⁻¹.", "The lowest optical vibration's kinetic energy is 58% In and 36% F, and the highest one's 61% Al and 33% F."]}, "run_times": {"this_property": ["r²SCAN DFPT Γ-point phonons, permittivity and Born charges with their ground state (9 atoms, 81 k-points, further k-points of its own for the field's response): 17 s on 16 vCPUs (AMD EPYC)."]}}